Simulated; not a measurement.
{"formula": "V5Cr4Co", "space_group": "P4/mmm", "property": "plasma frequency and Fermi velocity", "method": {"name": "r²SCAN", "program": "The DFT code and BoltzTraP2 26.3.1", "known_error": "In our tests on 28 metals, its plasma frequencies missed the measured ones by 13% in the median and were mostly too high, most of all in the magnets Fe and FeSn, at 1.7 and 2.6 times the measured."}, "notes": ["BoltzTraP2 interpolated the bands from 1020 irreducible k-points. The sums over the Fermi surface are at 300 K, without spin–orbit coupling. The plasma frequency is Drude's, unscreened. All electrons are taken to have one mean free path λ, which isn't calculated. Correlations that make electrons heavier are left out.", "These are the figures of the magnetic order that is given, and can change much with that order.", "The remaining notes are on the crystal's structure and ground state.", "r²SCAN puts the magnetic metals Cr, Fe and Co too low in energy beside many of their compounds, so one that has been made can seem unstable, most of all where that element is among its competing phases.", "r²SCAN can give a metal moments that are too large, or that the real one lacks, and can choose the wrong order."], "values": {"plasma_frequency_eV": 4.58, "rms_fermi_velocity_1e5_m_per_s": 3.52, "resistivity_times_mean_free_path_1e-16_ohm_m2": 9.3, "lowest_plasma_frequency_eV": 3.56, "highest_plasma_frequency_eV": 5.02, "resistivity_times_mean_free_path_along_best_axis_1e-16_ohm_m2": 7.66, "resistivity_times_mean_free_path_along_worst_axis_1e-16_ohm_m2": 16.3, "spin_polarisation_of_current_percent": -21}, "structure": {"cell": {"a": 2.928, "c": 14.56}, "sites": [["V", "1a", 0, 0, 0], ["V", "2g", 0, 0, 0.203], ["V", "2g", 0, 0, 0.401], ["Cr", "2h", 0.5, 0.5, 0.1013], ["Cr", "2h", 0.5, 0.5, 0.3037], ["Co", "1d", 0.5, 0.5, 0.5]], "relaxed_in": "r²SCAN", "starting_structure": "a calculated one from the Alexandria database"}, "ground_state": {"method": "r²SCAN", "program": "dft", "energy_above_hull_meV_per_atom": 47, "magnetic_order": "ferrimagnetic"}, "notes_on_the_results": {"notes": ["The plasma frequency is 5.02 eV in the ab plane and 3.56 along c, with a root mean square of 4.58.", "The resistivity times λ is 7.66 × 10⁻¹⁶ Ω m² in the ab plane and 16.3 along c, with a harmonic mean of 9.30.", "The mean plasma frequency is 2.89 eV for the majority spin and 3.56 eV for the minority spin, which add in squares. In these sums the two spins have 0.12 and 0.69 states per eV and atom, with root-mean-square velocities of 5.67 and 2.97 × 10⁵ m/s. With one relaxation time, the current's spin polarisation is 21%, in favour of the minority spin."]}, "run_times": {"this_property": ["r²SCAN single point with band energies, 8 runs (10 atoms, 864 k-points, spin-polarised): from 17 s (bands at 77 k-points) to 37 s (bands at 429 k-points) on 16 vCPUs (AMD EPYC), summing to 4.0 min.", "BoltzTraP2, band interpolation and Boltzmann transport, 4 runs (10 atoms, 21 bands): from 10 s (162 irreducible k-points) to 22 s (1,020 irreducible k-points) on 4 vCPUs (Intel Xeon), summing to 57 s.", "Together these used 68 vCPU-minutes."]}}